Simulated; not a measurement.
{"title": "A matched pair for the selective deposition of HfO₂: HfCl₄, with BuSH as the inhibitor, on Cu(111) and on dried SiO₂", "precursor": "HfCl₄ [hafnium tetrachloride]", "inhibitor": "BuSH [butanethiol]", "co-reactant": "H₂O [water]", "series": ["Selective deposition: HfCl₄ [hafnium tetrachloride], after BuSH [butanethiol], on two surfaces. The first is bare Cu(111), and the second is each member in turn"], "method": "Plane-wave PAW DFT, on periodic slabs. Learned potentials quenched any glass and proposed the poses and paths, and r²SCAN+rVV10 refined the lowest, so it gives the structures, bond lengths and charges. The other functionals' energies are single points on those structures, with hybrids only where the slab has a gap. A lower pose or path may exist, and only a few sorts of first reaction were searched. On a layer those were up to three sorts at what is left of the surface, and one attack on the inhibitor.", "known_errors": "Such calculations failed our test of whether they predict a measured selectivity. A kinetic rule, which we fixed beforehand, turned their energies into a call of growth on one surface, on the other, or with no selectivity. It was right for 22 of 50 published cases (44%), where always saying “no selectivity” is right for 25. Of the 25 selective cases it got 6 and had 3 backwards, and it called 9 of the other 25 selective. Where all the functionals agreed it was right for 19 of 38. On 24 further cases it got 11, as does that same guess. This tests the slabs, the energies and that rule together, and says nothing of any one energy's accuracy. The simpler comparisons of rates that are given here weren't tested themselves, and neither they nor the methods' agreement should be read as a forecast of whether or where a film grows. Each surface is one small, ideal patch, which is taken to stay as it is. A rate is that of the most reactive site that was found, however scarce, so a face with few such sites can seem as reactive as one with many. Steps, grain boundaries, dirt, later reactions, the precursor's decomposition in the gas and the growth of nuclei are left out, so a ratio of first steps' rates isn't a film's selectivity. This method's transition states missed our check against measurements: r²SCAN+rVV10 put 18 of 19, mostly of small molecules on silicon and metals, lower against the gas than experiments do, and was off by 0.38 eV on average (76% of their mean size, or 3.7 decades in a rate at 250 °C), and rev-vdW-DF2 by 0.30 eV (59%). A second check judged r²SCAN+rVV10's mean errors by pass marks that we fixed beforehand. Its measurements are mostly of small molecules, and its desorptions mostly of weakly bound ones, near 200 K. The 55 free-energy barriers to desorption from metals were 22% off, mostly too high, which passes, but is no better than guessing one value for all (rev-vdW-DF2 was 30% off, mostly too low, and misses). Without Au and Ag r²SCAN+rVV10's error is 32%, which would miss. The 31 on bare oxides and graphite were 18% off, which passes (rev-vdW-DF2 was 29% off, and misses). The 20 prefactors of desorption were 1.5 decades off, mostly too high, which only just passes, but is no better than guessing one value for all. The 16 free-energy barriers to a first reaction on metals were 26% off, mostly too low, which misses (rev-vdW-DF2 was 26% off, mostly too low, and misses). The 14 free-energy barriers to a layer's decomposition on metals were 51% off, mostly too high, which misses, and is no better than guessing one value for all (rev-vdW-DF2 was 50% off, and misses). The worst was four times too high, in a perfect layer that left its fragments no free site, and 3 more layers gave no value. The 10 chances that a precursor reacts at a collision were 4.2 decades off, too high in 8, which misses, and is no better than guessing one value for all (rev-vdW-DF2 was 4.0 decades off, too high in 8, and misses). About half of those references are our estimates from the dose that saturates a face, whereas the calculation is for its best site. The 12 chances that H₂ or CH₄ reacts at a collision with a metal were 1.6 decades off, too high in 12, which passes (rev-vdW-DF2 was 1.0 decades off, too high in 10, and passes). The 43 full layers' densities were 27% off, which misses. On metals the outcome was right for 42 of 43 molecules that react on heating, and 18 of 27 that leave whole, which misses. Another 5 of its slowest cases hadn't ended. No rate was checked for a precursor of Mo, Ru or Hf, on a native oxide, or for any precursor on a layer. The dried SiO₂ slab isn't in its lowest form. The values here count from the slab as it was prepared, unless they say otherwise. ", "definitions": "Energies are electronic ones, in eV, with no zero-point term. A binding energy, a top and a reaction energy count from the surface and the molecule apart, and are negative where they lie lower. A reaction's top is its highest saddle, or what stands in for one, and its products may lie higher still. Its barrier is that top above the whole molecule's bound state, as it's given. No barrier was searched between that state and the gas or a path's start, so the desorption barrier is taken as the binding's size. A reaction's values are those of the site where its path was followed, and its product may lie lower at another. A table of the fastest reaction's rates takes each method's own fastest at each temperature. But on a layer each reaction's way in from the gas was followed too, and gives the top where it's the harder step. A layer's loss counts from the intact layer, with any co-reactant apart. It's that of one of the better-held molecules, so a weaker one may go sooner, and the last ones later. A method that has no value for it is given r²SCAN+rVV10's in the fates. Those and the uptakes are a freshly dosed layer's, before any co-reactant. A star marks what is bound to the surface, and ·H a molecule or ligand that has taken up a hydrogen.", "rates": {"about": "Rates are by transition-state theory, from each named method's energies on r²SCAN+rVV10's structures, with a value for each temperature. The spread is the range of the methods' logarithms. rev-vdW-DF2 and optB88-vdW are close kin, so their agreement shows little. Gases are ideal, with their translation, rigid rotation, symmetry number and spin. Calculated vibrations are r²SCAN+rVV10's harmonic ones, of the whole molecule and of the surface's light atoms that it engages. A small imaginary one counts as real, and any under 50 cm⁻¹ is raised to that. Vibrations from the clean face are r²SCAN+rVV10's harmonic ones for the same sort of state without the inhibitor, so they leave out any entropy that crowding takes. Estimated vibrations come from a rule of ours, which turns a gas's rigid motions into soft vibrations and is fitted to calculated ones, so their prefactors are only typical ones. On 919 calculated states, most of them outside that fit, it misses the free energy's thermal part by 12% on average (about 13-fold in a rate at 280 °C), and by far more with bulky ligands, so it's shifted to match a like calculated state where there is one. Every site is taken to cover 0.2 nm², to match the calculated one, to ignore its neighbours and to trap each molecule that strikes it while it's empty. Desorption follows from that by detailed balance. “At once” marks a constant over kT/h, about 10¹³ s⁻¹, where this theory fails and no spread is given. A reaction's rate is how fast an unreacted site is converted for good, if that were its only reaction. A product can fall back until its by-product leaves, or until a further step uses it up, which is assumed to take a second. Only the time that a site spends unreacted is counted, unless a reaction's note says otherwise, so a rate can exceed that step's. A layer's group that leaves as a molecule counts as lost only once it's in the gas. An H atom that splits off an arriving molecule on a metal is assumed not to return. The rate includes the wait for a molecule, so it can't exceed the collisions, and methods that all reach that limit may still differ on the barrier. Tunnelling, other conformers and a weakly bound molecule's free gliding are left out, so the spread isn't the whole error. These are single steps on an ideal face, and not rates of growth.", "celsius": [150, 250, 350], "pressures_Pa": {"precursor": 10, "inhibitor": 100, "co-reactant": 100}}, "surfaces": {"Cu(111)": {"is": "bare Cu(111)", "work_function_eV": {"r²SCAN+rVV10": 4.93}}, "dried SiO₂": {"is": "dried amorphous SiO₂, with strained, exposed Si and 1.4 free OH per nm²", "note": "This is one patch of 1.5 nm² of one glass, whose sites differ from each other and from other patches'. It has strained small rings, and hollows about 5 Å deep. Its two silanols are a vicinal pair, with no hydrogen bond. One top Si is strongly flattened, and may be unusually reactive.", "slab's_band_edges_from_the_vacuum_eV": {"r²SCAN+rVV10": {"highest_filled": -8.0, "lowest_empty": -2.2}, "HSE06-D3(BJ)": {"highest_filled": -8.93, "lowest_empty": -2.02}}}}, "precursor_on_the_clean_surfaces": {"Cu(111)": {"cell": "0.88 nm², 64 atoms before the gas, 4×4 k-points and 510 eV", "whole_molecule": {"held_by": "4 bonds between its Hf and the face's Cu and 3 bonds between its Cl and the face's Cu", "shortest_distances_Å": {"its Hf to the face's Cu": 2.51, "its Cl to the face's Cu": 2.43}, "its_most_stretched_bond": "Hf–Cl, by 8%", "bader_charge_of_the_bound_molecule_e": -0.3, "binding_energy_eV": {"r²SCAN+rVV10": -1.24, "rev-vdW-DF2": -0.72, "optB88-vdW": -0.78, "spread": "0.52 eV (42%)"}, "vibrations": "calculated", "desorption": {"log10_prefactor_per_second_at_250_C": 16.5, "log10_rate_constant_per_second": {"r²SCAN+rVV10": [3.0, 5.6, 7.4], "rev-vdW-DF2": [9.2, 10.6, 11.6], "optB88-vdW": [8.5, 10.1, 11.1], "spread": [6.2, 5.0, 4.2]}}}, "fastest_reaction_by_r²SCAN+rVV10_at_250_C": {"equation": "HfCl₄ → HfCl₃* + Cl*", "doubts": ["Some of these results are doubtful; see the notes after them."], "sort": "scission of its Hf–Cl bond", "lengths_at_its_top_Å": {"Hf–Cl, parting": 2.95}, "bader_charge_of_the_gas's_atoms_at_its_end_e": -0.21, "reaction_energy_eV": {"r²SCAN+rVV10": -1.19, "rev-vdW-DF2": -0.71, "optB88-vdW": -0.77, "spread": "0.48 eV (40%)"}, "vibrations": "calculated", "log10_prefactor_per_second_at_250_C": 12.8, "notes_on_the_results": {"doubts": ["By r²SCAN+rVV10 at 250 °C its product mostly falls back, so its rate rests on the assumed further step, and would be higher if that is quicker, as when its parts move apart on the metal or one of them desorbs."]}}}, "dried SiO₂": {"cell": "1.45 nm², 95 atoms before the gas, 1×1 k-points and 540 eV", "whole_molecule": {"held_by": "1 bond between its Hf and the face's O and 2 hydrogen bonds between its Cl and the face's H", "shortest_distances_Å": {"its Hf to the face's O": 2.3, "its Cl to the face's H": 2.4}, "bader_charge_of_the_bound_molecule_e": -0.02, "binding_energy_eV": {"r²SCAN+rVV10": -1.23, "rev-vdW-DF2": -1.0, "optB88-vdW": -1.25, "HSE06-D3(BJ)": -1.35, "ωB97M-V": -1.3, "spread": "0.35 eV (28%)"}, "vibrations": "calculated", "desorption": {"log10_prefactor_per_second_at_250_C": 17.1, "log10_rate_constant_per_second": {"r²SCAN+rVV10": [3.9, 6.4, 8.1], "rev-vdW-DF2": [6.5, 8.6, 9.9], "optB88-vdW": [3.5, 6.2, 7.9], "HSE06-D3(BJ)": [2.3, 5.2, 7.1], "ωB97M-V": [2.9, 5.7, 7.5], "spread": [4.2, 3.4, 2.8]}}}, "fastest_reaction_by_r²SCAN+rVV10_at_250_C": {"equation": "HfCl₄ → HfCl₃* + Cl*, opening one of the face's Si–O bonds", "doubts": ["Some of these results are doubtful; see the notes after them."], "sort": "scission of its Hf–Cl bond", "lengths_at_its_top_Å": {"Hf–Cl, parting": 2.45, "O–Si, parting": 3.19, "Hf–O, forming": 1.95, "Cl–Si, forming": 2.91}, "bader_charge_of_the_gas's_atoms_at_its_end_e": -0.16, "reaction_energy_eV": {"r²SCAN+rVV10": -2.96, "rev-vdW-DF2": -2.61, "optB88-vdW": -2.88, "HSE06-D3(BJ)": -3.22, "ωB97M-V": -2.95, "spread": "0.61 eV (21%)"}, "vibrations": "calculated", "log10_prefactor_per_second_at_250_C": 12.9, "notes_on_the_results": {"doubts": ["One of its bonds parts where no saddle was located, so its saddle is that of another stage."]}}, "other_reactions": [{"equation": "O–H* + HfCl₄ → O–HfCl₃* + HCl", "doubts": ["Some of these results are doubtful; see the notes after them."], "r²SCAN+rVV10": {"reaction_energy_with_the_by_product_in_the_gas_eV": -0.32}, "notes_on_the_results": {"doubts": ["Another proposed path, which might be lower, came to nothing in DFT."]}}, {"equation": "HfCl₄ → HfCl₃* + Cl*", "doubts": ["Some of these results are doubtful; see the notes after them."], "r²SCAN+rVV10": {"reaction_energy_eV": -2.37}, "notes_on_the_results": {"doubts": ["Its path passes through a minimum at -1.54 eV in r²SCAN+rVV10, and its rate includes the wait there, with another state's vibrations standing in for that minimum's."]}}]}}, "inhibitor_on_the_clean_surfaces": {"Cu(111)": {"cell": "0.88 nm², 64 atoms before the gas, 4×4 k-points and 510 eV", "whole_molecule": {"held_by": "1 bond between its S and the face's Cu", "shortest_distances_Å": {"its S to the face's Cu": 2.34}, "bader_charge_of_the_bound_molecule_e": 0.05, "binding_energy_eV": {"r²SCAN+rVV10": -1.14, "rev-vdW-DF2": -0.9, "optB88-vdW": -1.0, "spread": "0.24 eV (21%)"}, "vibrations": "calculated", "desorption": {"log10_prefactor_per_second_at_250_C": 17.3, "log10_rate_constant_per_second": {"r²SCAN+rVV10": [4.6, 7.0, 8.7], "rev-vdW-DF2": [7.4, 9.3, 10.6], "optB88-vdW": [6.3, 8.4, 9.9], "spread": [2.8, 2.3, 1.9]}}}, "fastest_reaction_by_r²SCAN+rVV10_at_250_C": {"equation": "BuSH → SBu* + H*, by S–H scission", "doubts": ["Some of these results are doubtful; see the notes after them."], "sort": "scission of its S–H bond", "lengths_at_its_top_Å": {"S–H, parting": 1.67}, "bader_charge_of_the_gas's_atoms_at_its_end_e": -0.68, "vibrations": "calculated", "log10_prefactor_per_second_at_250_C": 13.1, "notes_on_the_results": {"doubts": ["Its reaction energy is that of a lower form of the product, to which no way was calculated."]}}, "other_reactions": [{"equation": "BuSH → SH* + C₄H₉*", "doubts": ["Some of these results are doubtful; see the notes after them."], "notes_on_the_results": {"doubts": ["At 250 °C its product mostly falls back.", "Its reaction energy is that of a lower form of the product, to which no way was calculated."]}}]}, "dried SiO₂": {"cell": "1.45 nm², 95 atoms before the gas, 1×1 k-points and 540 eV", "whole_molecule": {"held_by": "1 bond between its S and the face's Si", "shortest_distances_Å": {"its S to the face's Si": 2.32}, "bader_charge_of_the_bound_molecule_e": 0.1, "binding_energy_eV": {"rev-vdW-DF2": -1.13, "optB88-vdW": -1.35, "HSE06-D3(BJ)": -1.27, "ωB97M-V": -1.17}, "vibrations": "calculated", "desorption": {"log10_prefactor_per_second_at_250_C": 18.2, "log10_rate_constant_per_second": {"rev-vdW-DF2": [6.2, 8.5, 10.1], "optB88-vdW": [3.6, 6.4, 8.3], "HSE06-D3(BJ)": [4.5, 7.2, 8.9], "ωB97M-V": [5.7, 8.1, 9.7]}}}, "fastest_reaction_by_r²SCAN+rVV10_at_250_C": {"equation": "BuSH → SBu* + H*, by S–H scission, opening one of the face's Si–O bonds", "doubts": ["Some of these results are doubtful; see the notes after them."], "sort": "scission of its S–H bond", "lengths_at_its_top_Å": {"S–H, parting": 1.49, "O–Si, parting": 2.02, "H–O, forming": 1.43, "S–Si, forming": 2.24}, "bader_charge_of_the_gas's_atoms_at_its_end_e": -0.05, "vibrations": "calculated", "log10_prefactor_per_second_at_250_C": 12.9, "notes_on_the_results": {"doubts": ["By r²SCAN+rVV10 at 250 °C its product mostly falls back, so its rate rests on the assumed further step, and would be higher if that is quicker."]}}}}, "inhibitor_layers": {"Cu(111)": {"form": "a layer of C₄H₉S from BuSH, held by S–Cu bonds (BuSH → C₄H₉S* + ½ H₂)", "molecules_in_the_cell": 9, "molecules_per_nm2": 6.1, "height_Å": 7.9, "bonds_to_the_face": {"S–Cu": {"for_each_molecule": 3.0, "mean_Å": 2.31}}, "share_of_the_face_hidden_from_above": 0.97, "widest_opening_from_above_Å": 0.4, "widest_opening_with_one_missing_Å": 2.2, "energy_of_adding_the_first_eV": {"r²SCAN+rVV10": -1.59, "rev-vdW-DF2": -1.2, "optB88-vdW": -1.23, "spread": "0.39 eV (25%)"}, "loss_by_heat": {"equation": "C₄H₉S* → C₄H₉* + S*", "doubts": ["Some of these results are doubtful; see the notes after them."], "reaction_energy_eV": {"r²SCAN+rVV10": 1.39, "rev-vdW-DF2": 1.29, "optB88-vdW": 1.25, "spread": "0.14 eV (10%)"}, "vibrations": "calculated and estimated", "log10_rate_of_crossing_its_top_per_molecule_per_second": {"r²SCAN+rVV10": [-5.1, -1.6, 0.7], "rev-vdW-DF2": [-3.7, -0.5, 1.7], "optB88-vdW": [-3.4, -0.3, 1.9], "spread": [1.7, 1.3, 1.2]}, "notes_on_the_results": {"doubts": ["By r²SCAN+rVV10 at 250 °C its product mostly falls back, so its rate of crossing is an upper limit on its decomposing by this path.", "In C₄H₉S* → C₄H₉* + S* nothing was followed to the gas. Its products lie where the path ended, which may be far above their lowest places. So the molecule may decompose nearly as fast as it crosses that top."]}}, "loss_by_H₂O": {"equation": "C₄H₉S* + H₂O → BuSH + OH*", "doubts": ["Some of these results are doubtful; see the notes after them."], "reaction_energy_with_the_by_product_in_the_gas_eV": {"r²SCAN+rVV10": 1.75, "rev-vdW-DF2": 1.65, "optB88-vdW": 1.76, "spread": "0.11 eV (6%)"}, "the_same_with_the_product_settled_to_a_lower_form_which_the_rates_do_not_use_eV": {"r²SCAN+rVV10": 1.51, "rev-vdW-DF2": 1.42, "optB88-vdW": 1.52, "spread": "0.10 eV (7%)"}, "vibrations": "calculated", "notes_on_the_results": {"doubts": ["A stretch of its way has no located saddle, and a higher one may lie there.", "This is of H₂O's binding. No bound state of the whole molecule was found."]}}}, "dried SiO₂": {"form": "a layer of C₄H₉S and H from BuSH, held by S–Si bonds, in which each molecule has opened one of the face's own bonds (BuSH → C₄H₉S* + H*)", "doubts": ["Some of these results are doubtful; see the notes after them."], "molecules_in_the_cell": 1, "molecules_per_nm2": 0.7, "height_Å": 1.2, "bonds_to_the_face": {"S–Si": {"for_each_molecule": 1.0, "mean_Å": 2.1}}, "share_of_the_face_hidden_from_above": 0.27, "widest_opening_from_above_Å": 7.6, "face's_protons_left_in_the_cell": {"O–H": 3}, "energy_of_adding_the_first_eV": {"r²SCAN+rVV10": -2.75, "rev-vdW-DF2": -2.45, "optB88-vdW": -2.73, "HSE06-D3(BJ)": -2.92, "ωB97M-V": -2.7, "spread": "0.47 eV (17%)"}, "loss_by_heat": {"equation": "C₄H₉S* → C₄H₈ + SH*", "reaction_energy_with_the_by_product_in_the_gas_eV": {"r²SCAN+rVV10": 1.37, "rev-vdW-DF2": 1.23, "optB88-vdW": 1.39, "HSE06-D3(BJ)": 1.45, "ωB97M-V": 1.35, "spread": "0.22 eV (16%)"}, "vibrations": "calculated", "log10_rate_per_molecule_per_second": {"r²SCAN+rVV10": [-13.6, -8.2, -4.6], "rev-vdW-DF2": [-11.7, -6.7, -3.3], "optB88-vdW": [-11.8, -6.8, -3.4], "HSE06-D3(BJ)": [-14.4, -8.9, -5.1], "ωB97M-V": [-15.1, -9.5, -5.7], "spread": [3.4, 2.8, 2.4]}}, "notes_on_the_results": {"doubts": ["The layer that we call full hides 27% of the face, not counting the face's own groups, and has an opening 7.6 Å wide. One more molecule can be added, and only our criterion on its energy stops the layer there.", "Its first molecule's energy is -2.75 eV in r²SCAN+rVV10, where the separate calculation of its reactions on the clean face gave -2.00, at another site or in another pose or cell."]}}}, "precursor_on_a_full_layer": {"Cu(111)": {"note": "These take the layer as given, though r²SCAN+rVV10 doesn't show it to stay at 350 °C.", "cell": "1.48 nm², with 234 atoms in the slab and its layer, 2×2 k-points and a cutoff of 510 eV", "whole_molecule": {"held_by": "no bond or hydrogen bond, going by distances", "shortest_distances_Å": {"its Hf to an inhibitor's H": 2.91}, "height_of_its_Hf_above_the_undisturbed_layer's_highest_heavy_atom_Å": 3.7, "bader_charge_of_the_bound_molecule_e": -0.02, "binding_energy_eV": {"r²SCAN+rVV10": -0.3, "rev-vdW-DF2": -0.29, "optB88-vdW": -0.44, "spread": "0.15 eV (50%)"}, "vibrations": "estimated", "desorption": {"log10_rate_constant_per_second": {"r²SCAN+rVV10": ["at once", "at once", "at once"], "rev-vdW-DF2": ["at once", "at once", "at once"], "optB88-vdW": [12.5, "at once", "at once"]}}}, "fastest_reaction_by_r²SCAN+rVV10_at_250_C": {"equation": "HfCl₄ → HfCl₃* + Cl*", "doubts": ["Its way in between the inhibitors wasn't followed all the way from the gas, and may have a higher point.", "Some of these results are doubtful; see the notes after them."], "sort": "scission of its Hf–Cl bond", "lengths_at_its_top_Å": {"Hf–Cl, parting": 3.44}, "vibrations": "from the clean face and estimated", "log10_prefactor_per_second_at_250_C": 12.7, "notes_on_the_results": {"doubts": ["Its product is a neutral HfC₄H₉SCl₃ with no bond to the face or the layer, which could desorb. That wasn't calculated, so its rate isn't that of anything's staying, and leaves out any escape before that product falls back.", "The search moved inhibitors by up to 2.3 Å across the face, and the energies include that. No barrier to those moves was calculated, so the layer may block more than this shows.", "Other bonds changed too, or an inhibitor was pushed up, and the energies include that."]}}}}, "precursor_on_a_layer_with_one_molecule_missing": {"Cu(111)": {"note": "These take the layer as given, though r²SCAN+rVV10 doesn't show it to stay at 350 °C.", "cell": "1.48 nm², with 220 atoms in the slab and its layer, 2×2 k-points and a cutoff of 510 eV", "not_searched": ["The products of scission of its Hf–Cl bond didn't keep their bonds as DFT relaxed them."], "whole_molecule": {"held_by": "no bond or hydrogen bond, going by distances", "shortest_distances_Å": {"its Hf to an inhibitor's H": 3.04}, "height_of_its_Hf_above_the_undisturbed_layer's_highest_heavy_atom_Å": 1.5, "bader_charge_of_the_bound_molecule_e": 0.01, "binding_energy_eV": {"r²SCAN+rVV10": -0.52, "rev-vdW-DF2": -0.45, "optB88-vdW": -0.69, "spread": "0.24 eV (46%)"}, "vibrations": "estimated", "desorption": {"log10_prefactor_per_second_at_250_C": 16.5, "log10_rate_constant_per_second": {"r²SCAN+rVV10": [11.6, 12.6, "at once"], "rev-vdW-DF2": [12.4, "at once", "at once"], "optB88-vdW": [9.6, 10.9, 11.8], "spread": [2.8, null, null]}}}}, "dried SiO₂": "The cell holds one molecule, so this is the clean surface."}, "comparison": {"about": "These are calculated steps on ideal slabs, and no forecast of whether or where a film grows, even where the methods agree. A rule that we built on such steps called 22 of 50 published cases of selective deposition rightly (44%), where always saying “no selectivity” gets 25. What follows comes from the same states as the rates above. The precursor's uptake is how often an empty site gains it for at least a second. Where the bound molecule stays that long, every collision is assumed to count, less any that a calculated saddle before that state turns back. Otherwise it's the collisions times the chance of its likeliest reaction that leaves its central atom there. It has a range where a product can fall back or carry that atom off, or where the whole molecule, if it ignored its neighbours, would fill most sites but leaves within a second, as the further step that uses that state up takes a second or no time. Where r²SCAN+rVV10 has a by-product leave within that second, its calculated exit is the further step, and gives no range. By our own criterion the inhibitor stays where a lone molecule takes the layer's form within 100 s at 100 Pa, and then can't return to the gas within a second. A form that loses an H to a metal, or an acidic one to a bare metallic nitride's N or a metal's adsorbed O (whose hop to the metal is assumed), stays instead unless it's over 0.2 eV uphill in free energy, with that H adsorbed or gone as H₂ at 0.1 Pa, and always where we lack the H's energy. The layer is then taken to be complete, unless heat removes one of its molecules, or takes one over the top of a scission on a metal (other than a β hydrogen's), within a second, which may only thin it, and the precursor then has no rate. Nor has it where a form that wouldn't last crosses such a top, or loses one of two fragments other than H, sooner than it returns to the gas. Otherwise, where no form stays the surface is taken to be clean, though a few molecules may still break there, and where only another form does, whose layer wasn't calculated, the precursor has no rate. A layer is full by our own cut-off on what a further molecule gains, and a missing molecule's site is as it was before the inhibitor came. Further bonds, cross-links and reactions of a molecule's leftover ligands are left out, and only a few sorts of loss were searched. A form that has given off a by-product is assumed not to return, though on a hydroxylated oxide it might, by taking a neighbouring OH's proton.", "the_inhibitor's_fate": {"Cu(111)": {"r²SCAN+rVV10": ["stays", "stays", "may decompose"], "rev-vdW-DF2": ["stays", "stays", "may decompose"], "optB88-vdW": ["stays", "stays", "thins or decomposes"]}, "dried SiO₂": {"r²SCAN+rVV10": ["stays", "has no known fate (its layer's energies and a lone molecule's disagree)", "has no known fate (its layer's energies and a lone molecule's disagree)"], "rev-vdW-DF2": ["stays", "has no known fate (its layer's energies and a lone molecule's disagree)", "has no known fate (its layer's energies and a lone molecule's disagree)"], "optB88-vdW": ["stays", "stays", "has no known fate (its layer's energies and a lone molecule's disagree)"], "HSE06-D3(BJ)": ["stays", "stays", "has no known fate (its layer's energies and a lone molecule's disagree)"], "ωB97M-V": ["stays", "has no known fate (its layer's energies and a lone molecule's disagree)", "has no known fate (its layer's energies and a lone molecule's disagree)"]}}, "log10_of_the_precursor's_uptake_on_Cu(111)_over_that_on_dried SiO₂": {"without the inhibitor": {"r²SCAN+rVV10": ["-3.0 to 0.0", "-5.5 to 0.0", "-7.2 to 0.0"], "rev-vdW-DF2": ["-8.8 to 0.0", "-10.1 to 0.1", "-10.7 to 0.3"], "optB88-vdW": ["-8.1 to 0.0", "-9.6 to 0.0", "-10.6 to 0.0"], "spread": [5.8, 4.6, 3.5]}}, "at_250_C": {"the inhibitor": "By r²SCAN+rVV10, on Cu(111) the inhibitor stays, and on dried SiO₂ it has no known fate (its layer's energies and a lone molecule's disagree). On Cu(111) heat breaks up a better-held molecule of the layer in very roughly 10^2 s (C₄H₉S* → C₄H₉* + S*, +1.4 eV), though its fragments lie so high, where its path ended, that they would nearly always rejoin. What that leaves can differ from the calculated gap. By optB88-vdW and HSE06-D3(BJ), on dried SiO₂ it stays.", "without the inhibitor": "By r²SCAN+rVV10, on Cu(111) the precursor is taken up by reacting (HfCl₄ → HfCl₃* + Cl*), at about 10^-1 s⁻¹, or at about 10^4 s⁻¹ if that product, which can fall back, is used up at once. On dried SiO₂ the precursor is taken up by reacting (HfCl₄ → HfCl₃* + Cl*, opening one of the face's Si–O bonds), at about 10^4 s⁻¹. On dried SiO₂ part of that reaction's way has no calculated top, so the rate may be too high. Its calculated uptake is left undecided between the two by all 3 methods."}}, "run_times": {"about": "Measured hours of all the calculations that this pair draws on, most of which other records share. A card is a GPU.", "programs": ["dft", "dft", "PET-MAD-S 1.6.0", "dft-python", "simple-dftd3 1.7"], "r²SCAN+rVV10": {"core_hours": 1151.83}, "rev-vdW-DF2": {"core_hours": 183.28}, "optB88-vdW": {"core_hours": 181.23}, "HSE06-D3(BJ)": {"core_hours": 62.13}, "ωB97M-V": {"core_hours": 172.74}, "searches, and other runs": {"core_hours": 894.4, "card_hours": 0.23}}}